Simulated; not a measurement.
{"series": "recombinative desorption, as a guest atom changes (reaction: H* + H* → H₂(g); crystal: Si; face: (001)-2×1; cover of the other sites: H; at the two atoms of one dimer (Si–H and Si–H))", "what_changes": "a guest atom", "about": "These values are gathered from the members' own records, and the series may have further members that aren't given here. A pair of members is compared in the methods that have both. The methods disagree on it if two put it in opposite orders, each by more than any stated margin, and it's otherwise too close to tell if one is within that margin. Signs are counted likewise. A percentage is null where the mean size is within the margin. Agreement between methods doesn't show that they're right.", "quantities": [{"quantity": "the barrier from the lowest earlier minimum on the surface to the saddle, in eV", "methods_and_checks": [{"for": ["none", "with one C atom in the nearest like top site that isn't bonded to the site", "with one C atom just under the site", "with one Ge atom in the nearest like top site that isn't bonded to the site", "with one Ge atom just under the site"], "about": "Plane-wave PAW DFT on slabs in the DFT code, with no zero-point terms. A learned potential proposed the structures, r²SCAN+rVV10 converged them, and any other method is a single point on those. This sort of step missed our check against measurements. Against 6 measured barriers to the desorption of H₂ from Si, Ge and diamond, and of HCl and HBr from Ge, with zero-point terms added and the lowest of our mechanisms for each, r²SCAN+rVV10 was off by 0.33 eV on average (15% of their mean size), and too high in 4. On the same structures the error was 0.34 eV (15%) in HSE06-D3(BJ), 0.43 eV (19%) in rev-vdW-DF2, 0.49 eV (21%) in RPBE. Of 8 differences over 0.3 eV between those cases, r²SCAN+rVV10 had the right sign in 8, and was off by 0.63 eV (39%) on average. Most of the references rest on desorption peaks with an assumed prefactor, and are uncertain by about 15%. The largest misses, on diamond, are each for one mechanism. RPBE has no dispersion term, so can put a state that dispersion binds, as it does a large adsorbed molecule, far too high. The methods' agreement is therefore also counted without it. A value “on a cluster” is a hybrid's on the slab, corrected to the named method on a cluster that is cut from it, and so isn't independent of that hybrid's."}, {"for": ["with one As atom in the nearest like top site that isn't bonded to the site", "with one As atom just under the site", "with one Ga atom in the nearest like top site that isn't bonded to the site", "with one Ga atom just under the site", "with one P atom in the nearest like top site that isn't bonded to the site", "with one P atom just under the site", "with one Sb atom in the nearest like top site that isn't bonded to the site", "with one Sb atom just under the site", "with one Sn atom in the nearest like top site that isn't bonded to the site", "with one Sn atom just under the site"], "about": "Plane-wave PAW DFT on slabs in the DFT code, with no zero-point terms. A learned potential proposed the structures, r²SCAN+rVV10 converged them, and any other method is a single point on those. This sort of step missed our check against measurements. Against 6 measured barriers to the desorption of H₂ from Si, Ge and diamond, and of HCl and HBr from Ge, with zero-point terms added and the lowest of our mechanisms for each, r²SCAN+rVV10 was off by 0.33 eV on average (15% of their mean size), and too high in 4. On the same structures the error was 0.34 eV (15%) in HSE06-D3(BJ), 0.43 eV (19%) in rev-vdW-DF2, 0.49 eV (21%) in RPBE. Of 8 differences over 0.3 eV between those cases, r²SCAN+rVV10 had the right sign in 8, and was off by 0.63 eV (39%) on average. Most of the references rest on desorption peaks with an assumed prefactor, and are uncertain by about 15%. The largest misses, on diamond, are each for one mechanism. RPBE has no dispersion term, so can put a state that dispersion binds, as it does a large adsorbed molecule, far too high. The methods' agreement is therefore also counted without it."}], "members": [{"member": "none", "r²SCAN+rVV10": 2.69, "CCSD(T) on a cluster": 2.88, "HSE06-D3(BJ)": 2.65, "rev-vdW-DF2": 2.52, "RPBE": 2.54, "ωB97M-V on a cluster": 2.86}, {"member": "with one As atom in the nearest like top site that isn't bonded to the site", "r²SCAN+rVV10": 2.68, "HSE06-D3(BJ)": 2.64, "rev-vdW-DF2": 2.51, "RPBE": 2.53}, {"member": "with one As atom just under the site", "note": "Its own record lists a doubt. The program warned of one of its states in HSE06-D3(BJ).", "r²SCAN+rVV10": 2.29, "HSE06-D3(BJ)": 2.3, "rev-vdW-DF2": 2.13, "RPBE": 2.12}, {"member": "with one C atom in the nearest like top site that isn't bonded to the site", "r²SCAN+rVV10": 2.66, "CCSD(T) on a cluster": 2.84, "HSE06-D3(BJ)": 2.62, "rev-vdW-DF2": 2.49, "RPBE": 2.51, "ωB97M-V on a cluster": 2.83}, {"member": "with one C atom just under the site", "r²SCAN+rVV10": 2.66, "CCSD(T) on a cluster": 2.86, "HSE06-D3(BJ)": 2.62, "rev-vdW-DF2": 2.49, "RPBE": 2.5, "ωB97M-V on a cluster": 2.84}, {"member": "with one Ga atom in the nearest like top site that isn't bonded to the site", "r²SCAN+rVV10": 2.67, "HSE06-D3(BJ)": 2.63, "rev-vdW-DF2": 2.5, "RPBE": 2.52}, {"member": "with one Ga atom just under the site", "note": "The program warned of one of its states in HSE06-D3(BJ).", "r²SCAN+rVV10": 1.98, "HSE06-D3(BJ)": 1.82, "rev-vdW-DF2": 2.01, "RPBE": 2.05}, {"member": "with one Ge atom in the nearest like top site that isn't bonded to the site", "r²SCAN+rVV10": 2.68, "CCSD(T) on a cluster": 2.88, "HSE06-D3(BJ)": 2.65, "rev-vdW-DF2": 2.52, "RPBE": 2.53, "ωB97M-V on a cluster": 2.86}, {"member": "with one Ge atom just under the site", "r²SCAN+rVV10": 2.68, "CCSD(T) on a cluster": 2.93, "HSE06-D3(BJ)": 2.64, "rev-vdW-DF2": 2.51, "RPBE": 2.53, "ωB97M-V": 2.92}, {"member": "with one P atom in the nearest like top site that isn't bonded to the site", "r²SCAN+rVV10": 2.68, "HSE06-D3(BJ)": 2.64, "rev-vdW-DF2": 2.51, "RPBE": 2.53}, {"member": "with one P atom just under the site", "note": "The program warned of one of its states in HSE06-D3(BJ).", "r²SCAN+rVV10": 2.3, "HSE06-D3(BJ)": 2.38, "rev-vdW-DF2": 2.11, "RPBE": 2.06}, {"member": "with one Sb atom in the nearest like top site that isn't bonded to the site", "r²SCAN+rVV10": 2.68, "HSE06-D3(BJ)": 2.64, "rev-vdW-DF2": 2.51, "RPBE": 2.53}, {"member": "with one Sb atom just under the site", "note": "Its own record lists a doubt.", "r²SCAN+rVV10": 2.25, "HSE06-D3(BJ)": 2.21, "rev-vdW-DF2": 2.09, "RPBE": 2.1}, {"member": "with one Sn atom in the nearest like top site that isn't bonded to the site", "r²SCAN+rVV10": 2.68, "HSE06-D3(BJ)": 2.64, "rev-vdW-DF2": 2.51, "RPBE": 2.53}, {"member": "with one Sn atom just under the site", "r²SCAN+rVV10": 2.61, "HSE06-D3(BJ)": 2.57, "rev-vdW-DF2": 2.44, "RPBE": 2.44}], "agreement": {"margin": 0.03, "all methods but CCSD(T) on a cluster and RPBE and ωB97M-V on a cluster": {"on_each_member's_sign": {"agree": 15, "disagree": 0}, "on_each_pair's_order": {"agree": 58, "disagree": 0, "too_close_to_tell": 47}}, "all methods": {"on_each_member's_sign": {"agree": 15, "disagree": 0}, "on_each_pair's_order": {"agree": 56, "disagree": 2, "too_close_to_tell": 47}}, "HSE06-D3(BJ) against r²SCAN+rVV10": {"on_each_member's_sign": {"agree": 15, "disagree": 0}, "on_each_pair's_order": {"agree": 59, "disagree": 0, "too_close_to_tell": 46}, "mean_difference": -0.036, "mean_absolute_difference_as_percent_of_the_mean_size": 1.9, "mean_absolute_difference_in_changes_between_members_as_percent_of_their_mean_size": 18.0}, "rev-vdW-DF2 against r²SCAN+rVV10": {"on_each_member's_sign": {"agree": 15, "disagree": 0}, "on_each_pair's_order": {"agree": 58, "disagree": 0, "too_close_to_tell": 47}, "mean_difference": -0.156, "mean_absolute_difference_as_percent_of_the_mean_size": 6.3, "mean_absolute_difference_in_changes_between_members_as_percent_of_their_mean_size": 15.0}, "RPBE against r²SCAN+rVV10": {"on_each_member's_sign": {"agree": 15, "disagree": 0}, "on_each_pair's_order": {"agree": 56, "disagree": 1, "too_close_to_tell": 48}, "mean_difference": -0.145, "mean_absolute_difference_as_percent_of_the_mean_size": 6.0, "mean_absolute_difference_in_changes_between_members_as_percent_of_their_mean_size": 21.5}, "CCSD(T) on a cluster against r²SCAN+rVV10": {"on_each_member's_sign": {"agree": 5, "disagree": 0}, "on_each_pair's_order": {"agree": 0, "disagree": 0, "too_close_to_tell": 10}, "mean_difference": 0.204, "mean_absolute_difference_as_percent_of_the_mean_size": 7.6, "mean_absolute_difference_in_changes_between_members_as_percent_of_their_mean_size": null}, "ωB97M-V on a cluster against r²SCAN+rVV10": {"on_each_member's_sign": {"agree": 4, "disagree": 0}, "on_each_pair's_order": {"agree": 0, "disagree": 0, "too_close_to_tell": 6}, "mean_difference": 0.175, "mean_absolute_difference_as_percent_of_the_mean_size": 6.5, "mean_absolute_difference_in_changes_between_members_as_percent_of_their_mean_size": null}}}, {"quantity": "the largest rise on the whole way from the reactants to the products, any desorption included, in eV", "methods_and_checks": [{"for": ["none", "with one C atom in the nearest like top site that isn't bonded to the site", "with one C atom just under the site", "with one Ge atom in the nearest like top site that isn't bonded to the site", "with one Ge atom just under the site"], "about": "Plane-wave PAW DFT on slabs in the DFT code, with no zero-point terms. A learned potential proposed the structures, r²SCAN+rVV10 converged them, and any other method is a single point on those. This sort of step missed our check against measurements. Against 6 measured barriers to the desorption of H₂ from Si, Ge and diamond, and of HCl and HBr from Ge, with zero-point terms added and the lowest of our mechanisms for each, r²SCAN+rVV10 was off by 0.33 eV on average (15% of their mean size), and too high in 4. On the same structures the error was 0.34 eV (15%) in HSE06-D3(BJ), 0.43 eV (19%) in rev-vdW-DF2, 0.49 eV (21%) in RPBE. Of 8 differences over 0.3 eV between those cases, r²SCAN+rVV10 had the right sign in 8, and was off by 0.63 eV (39%) on average. Most of the references rest on desorption peaks with an assumed prefactor, and are uncertain by about 15%. The largest misses, on diamond, are each for one mechanism. RPBE has no dispersion term, so can put a state that dispersion binds, as it does a large adsorbed molecule, far too high. The methods' agreement is therefore also counted without it. A value “on a cluster” is a hybrid's on the slab, corrected to the named method on a cluster that is cut from it, and so isn't independent of that hybrid's."}, {"for": ["with one As atom in the nearest like top site that isn't bonded to the site", "with one As atom just under the site", "with one Ga atom in the nearest like top site that isn't bonded to the site", "with one Ga atom just under the site", "with one P atom in the nearest like top site that isn't bonded to the site", "with one P atom just under the site", "with one Sb atom in the nearest like top site that isn't bonded to the site", "with one Sb atom just under the site", "with one Sn atom in the nearest like top site that isn't bonded to the site", "with one Sn atom just under the site"], "about": "Plane-wave PAW DFT on slabs in the DFT code, with no zero-point terms. A learned potential proposed the structures, r²SCAN+rVV10 converged them, and any other method is a single point on those. This sort of step missed our check against measurements. Against 6 measured barriers to the desorption of H₂ from Si, Ge and diamond, and of HCl and HBr from Ge, with zero-point terms added and the lowest of our mechanisms for each, r²SCAN+rVV10 was off by 0.33 eV on average (15% of their mean size), and too high in 4. On the same structures the error was 0.34 eV (15%) in HSE06-D3(BJ), 0.43 eV (19%) in rev-vdW-DF2, 0.49 eV (21%) in RPBE. Of 8 differences over 0.3 eV between those cases, r²SCAN+rVV10 had the right sign in 8, and was off by 0.63 eV (39%) on average. Most of the references rest on desorption peaks with an assumed prefactor, and are uncertain by about 15%. The largest misses, on diamond, are each for one mechanism. RPBE has no dispersion term, so can put a state that dispersion binds, as it does a large adsorbed molecule, far too high. The methods' agreement is therefore also counted without it."}], "members": [{"member": "none", "r²SCAN+rVV10": 2.69, "CCSD(T) on a cluster": 2.88, "HSE06-D3(BJ)": 2.65, "rev-vdW-DF2": 2.52, "RPBE": 2.54, "ωB97M-V on a cluster": 2.86}, {"member": "with one As atom in the nearest like top site that isn't bonded to the site", "r²SCAN+rVV10": 2.68, "HSE06-D3(BJ)": 2.64, "rev-vdW-DF2": 2.51, "RPBE": 2.53}, {"member": "with one As atom just under the site", "note": "Its own record lists a doubt. The program warned of one of its states in HSE06-D3(BJ).", "r²SCAN+rVV10": 2.29, "HSE06-D3(BJ)": 2.3, "rev-vdW-DF2": 2.13, "RPBE": 2.12}, {"member": "with one C atom in the nearest like top site that isn't bonded to the site", "r²SCAN+rVV10": 2.66, "CCSD(T) on a cluster": 2.84, "HSE06-D3(BJ)": 2.62, "rev-vdW-DF2": 2.49, "RPBE": 2.51, "ωB97M-V on a cluster": 2.83}, {"member": "with one C atom just under the site", "r²SCAN+rVV10": 2.66, "CCSD(T) on a cluster": 2.86, "HSE06-D3(BJ)": 2.62, "rev-vdW-DF2": 2.49, "RPBE": 2.5, "ωB97M-V on a cluster": 2.84}, {"member": "with one Ga atom in the nearest like top site that isn't bonded to the site", "r²SCAN+rVV10": 2.67, "HSE06-D3(BJ)": 2.63, "rev-vdW-DF2": 2.5, "RPBE": 2.52}, {"member": "with one Ga atom just under the site", "note": "The program warned of one of its states in HSE06-D3(BJ).", "r²SCAN+rVV10": 1.98, "HSE06-D3(BJ)": 1.82, "rev-vdW-DF2": 2.01, "RPBE": 2.05}, {"member": "with one Ge atom in the nearest like top site that isn't bonded to the site", "r²SCAN+rVV10": 2.68, "CCSD(T) on a cluster": 2.88, "HSE06-D3(BJ)": 2.65, "rev-vdW-DF2": 2.52, "RPBE": 2.53, "ωB97M-V on a cluster": 2.86}, {"member": "with one Ge atom just under the site", "r²SCAN+rVV10": 2.68, "CCSD(T) on a cluster": 2.93, "HSE06-D3(BJ)": 2.64, "rev-vdW-DF2": 2.51, "RPBE": 2.53, "ωB97M-V": 2.92}, {"member": "with one P atom in the nearest like top site that isn't bonded to the site", "r²SCAN+rVV10": 2.68, "HSE06-D3(BJ)": 2.64, "rev-vdW-DF2": 2.51, "RPBE": 2.53}, {"member": "with one P atom just under the site", "note": "The program warned of one of its states in HSE06-D3(BJ).", "r²SCAN+rVV10": 2.3, "HSE06-D3(BJ)": 2.38, "rev-vdW-DF2": 2.11, "RPBE": 2.06}, {"member": "with one Sb atom in the nearest like top site that isn't bonded to the site", "r²SCAN+rVV10": 2.68, "HSE06-D3(BJ)": 2.64, "rev-vdW-DF2": 2.51, "RPBE": 2.53}, {"member": "with one Sb atom just under the site", "note": "Its own record lists a doubt.", "r²SCAN+rVV10": 2.25, "HSE06-D3(BJ)": 2.21, "rev-vdW-DF2": 2.09, "RPBE": 2.1}, {"member": "with one Sn atom in the nearest like top site that isn't bonded to the site", "r²SCAN+rVV10": 2.68, "HSE06-D3(BJ)": 2.64, "rev-vdW-DF2": 2.51, "RPBE": 2.53}, {"member": "with one Sn atom just under the site", "r²SCAN+rVV10": 2.61, "HSE06-D3(BJ)": 2.57, "rev-vdW-DF2": 2.44, "RPBE": 2.44}], "agreement": {"margin": 0.03, "all methods but CCSD(T) on a cluster and RPBE and ωB97M-V on a cluster": {"on_each_member's_sign": {"agree": 15, "disagree": 0}, "on_each_pair's_order": {"agree": 58, "disagree": 0, "too_close_to_tell": 47}}, "all methods": {"on_each_member's_sign": {"agree": 15, "disagree": 0}, "on_each_pair's_order": {"agree": 56, "disagree": 2, "too_close_to_tell": 47}}, "HSE06-D3(BJ) against r²SCAN+rVV10": {"on_each_member's_sign": {"agree": 15, "disagree": 0}, "on_each_pair's_order": {"agree": 59, "disagree": 0, "too_close_to_tell": 46}, "mean_difference": -0.036, "mean_absolute_difference_as_percent_of_the_mean_size": 1.9, "mean_absolute_difference_in_changes_between_members_as_percent_of_their_mean_size": 18.0}, "rev-vdW-DF2 against r²SCAN+rVV10": {"on_each_member's_sign": {"agree": 15, "disagree": 0}, "on_each_pair's_order": {"agree": 58, "disagree": 0, "too_close_to_tell": 47}, "mean_difference": -0.156, "mean_absolute_difference_as_percent_of_the_mean_size": 6.3, "mean_absolute_difference_in_changes_between_members_as_percent_of_their_mean_size": 15.0}, "RPBE against r²SCAN+rVV10": {"on_each_member's_sign": {"agree": 15, "disagree": 0}, "on_each_pair's_order": {"agree": 56, "disagree": 1, "too_close_to_tell": 48}, "mean_difference": -0.145, "mean_absolute_difference_as_percent_of_the_mean_size": 6.0, "mean_absolute_difference_in_changes_between_members_as_percent_of_their_mean_size": 21.5}, "CCSD(T) on a cluster against r²SCAN+rVV10": {"on_each_member's_sign": {"agree": 5, "disagree": 0}, "on_each_pair's_order": {"agree": 0, "disagree": 0, "too_close_to_tell": 10}, "mean_difference": 0.204, "mean_absolute_difference_as_percent_of_the_mean_size": 7.6, "mean_absolute_difference_in_changes_between_members_as_percent_of_their_mean_size": null}, "ωB97M-V on a cluster against r²SCAN+rVV10": {"on_each_member's_sign": {"agree": 4, "disagree": 0}, "on_each_pair's_order": {"agree": 0, "disagree": 0, "too_close_to_tell": 6}, "mean_difference": 0.175, "mean_absolute_difference_as_percent_of_the_mean_size": 6.5, "mean_absolute_difference_in_changes_between_members_as_percent_of_their_mean_size": null}}}, {"quantity": "the reaction energy, in eV", "methods_and_checks": [{"for": ["none", "with one C atom in the nearest like top site that isn't bonded to the site", "with one C atom just under the site", "with one Ge atom in the nearest like top site that isn't bonded to the site", "with one Ge atom just under the site"], "about": "Plane-wave PAW DFT on slabs in the DFT code, with no zero-point terms. A learned potential proposed the structures, r²SCAN+rVV10 converged them, and any other method is a single point on those. This sort of step missed our check against measurements. Against 6 measured barriers to the desorption of H₂ from Si, Ge and diamond, and of HCl and HBr from Ge, with zero-point terms added and the lowest of our mechanisms for each, r²SCAN+rVV10 was off by 0.33 eV on average (15% of their mean size), and too high in 4. On the same structures the error was 0.34 eV (15%) in HSE06-D3(BJ), 0.43 eV (19%) in rev-vdW-DF2, 0.49 eV (21%) in RPBE. Of 8 differences over 0.3 eV between those cases, r²SCAN+rVV10 had the right sign in 8, and was off by 0.63 eV (39%) on average. Most of the references rest on desorption peaks with an assumed prefactor, and are uncertain by about 15%. The largest misses, on diamond, are each for one mechanism. RPBE has no dispersion term, so can put a state that dispersion binds, as it does a large adsorbed molecule, far too high. The methods' agreement is therefore also counted without it. A value “on a cluster” is a hybrid's on the slab, corrected to the named method on a cluster that is cut from it, and so isn't independent of that hybrid's."}, {"for": ["with one As atom in the nearest like top site that isn't bonded to the site", "with one As atom just under the site", "with one Ga atom in the nearest like top site that isn't bonded to the site", "with one Ga atom just under the site", "with one P atom in the nearest like top site that isn't bonded to the site", "with one P atom just under the site", "with one Sb atom in the nearest like top site that isn't bonded to the site", "with one Sb atom just under the site", "with one Sn atom in the nearest like top site that isn't bonded to the site", "with one Sn atom just under the site"], "about": "Plane-wave PAW DFT on slabs in the DFT code, with no zero-point terms. A learned potential proposed the structures, r²SCAN+rVV10 converged them, and any other method is a single point on those. This sort of step missed our check against measurements. Against 6 measured barriers to the desorption of H₂ from Si, Ge and diamond, and of HCl and HBr from Ge, with zero-point terms added and the lowest of our mechanisms for each, r²SCAN+rVV10 was off by 0.33 eV on average (15% of their mean size), and too high in 4. On the same structures the error was 0.34 eV (15%) in HSE06-D3(BJ), 0.43 eV (19%) in rev-vdW-DF2, 0.49 eV (21%) in RPBE. Of 8 differences over 0.3 eV between those cases, r²SCAN+rVV10 had the right sign in 8, and was off by 0.63 eV (39%) on average. Most of the references rest on desorption peaks with an assumed prefactor, and are uncertain by about 15%. The largest misses, on diamond, are each for one mechanism. RPBE has no dispersion term, so can put a state that dispersion binds, as it does a large adsorbed molecule, far too high. The methods' agreement is therefore also counted without it."}], "members": [{"member": "none", "r²SCAN+rVV10": 2.23, "CCSD(T) on a cluster": 2.19, "HSE06-D3(BJ)": 2.2, "rev-vdW-DF2": 1.97, "RPBE": 1.85, "ωB97M-V on a cluster": 2.31}, {"member": "with one As atom in the nearest like top site that isn't bonded to the site", "r²SCAN+rVV10": 2.21, "HSE06-D3(BJ)": 2.18, "rev-vdW-DF2": 1.96, "RPBE": 1.84}, {"member": "with one As atom just under the site", "note": "Its own record lists a doubt. The program warned of one of its states in HSE06-D3(BJ).", "r²SCAN+rVV10": 1.3, "HSE06-D3(BJ)": 1.22, "rev-vdW-DF2": 1.16, "RPBE": 0.99}, {"member": "with one C atom in the nearest like top site that isn't bonded to the site", "r²SCAN+rVV10": 2.18, "CCSD(T) on a cluster": 2.13, "HSE06-D3(BJ)": 2.16, "rev-vdW-DF2": 1.94, "RPBE": 1.83, "ωB97M-V on a cluster": 2.28}, {"member": "with one C atom just under the site", "r²SCAN+rVV10": 2.26, "CCSD(T) on a cluster": 2.28, "HSE06-D3(BJ)": 2.28, "rev-vdW-DF2": 2.01, "RPBE": 1.85, "ωB97M-V on a cluster": 2.36}, {"member": "with one Ga atom in the nearest like top site that isn't bonded to the site", "r²SCAN+rVV10": 2.17, "HSE06-D3(BJ)": 2.15, "rev-vdW-DF2": 1.91, "RPBE": 1.79}, {"member": "with one Ga atom just under the site", "note": "The program warned of one of its states in HSE06-D3(BJ).", "r²SCAN+rVV10": 1.43, "HSE06-D3(BJ)": 1.26, "rev-vdW-DF2": 1.36, "RPBE": 1.27}, {"member": "with one Ge atom in the nearest like top site that isn't bonded to the site", "r²SCAN+rVV10": 2.22, "CCSD(T) on a cluster": 2.19, "HSE06-D3(BJ)": 2.2, "rev-vdW-DF2": 1.96, "RPBE": 1.84, "ωB97M-V on a cluster": 2.3}, {"member": "with one Ge atom just under the site", "r²SCAN+rVV10": 2.21, "CCSD(T) on a cluster": 2.26, "HSE06-D3(BJ)": 2.18, "rev-vdW-DF2": 1.94, "RPBE": 1.83, "ωB97M-V": 2.37}, {"member": "with one P atom in the nearest like top site that isn't bonded to the site", "r²SCAN+rVV10": 2.2, "HSE06-D3(BJ)": 2.18, "rev-vdW-DF2": 1.95, "RPBE": 1.84}, {"member": "with one P atom just under the site", "note": "The program warned of one of its states in HSE06-D3(BJ).", "r²SCAN+rVV10": 1.28, "HSE06-D3(BJ)": 1.26, "rev-vdW-DF2": 1.11, "RPBE": 0.92}, {"member": "with one Sb atom in the nearest like top site that isn't bonded to the site", "r²SCAN+rVV10": 2.22, "HSE06-D3(BJ)": 2.2, "rev-vdW-DF2": 1.96, "RPBE": 1.83}, {"member": "with one Sb atom just under the site", "note": "Its own record lists a doubt.", "r²SCAN+rVV10": 1.23, "HSE06-D3(BJ)": 1.11, "rev-vdW-DF2": 1.1, "RPBE": 0.94}, {"member": "with one Sn atom in the nearest like top site that isn't bonded to the site", "r²SCAN+rVV10": 2.21, "HSE06-D3(BJ)": 2.19, "rev-vdW-DF2": 1.95, "RPBE": 1.82}, {"member": "with one Sn atom just under the site", "r²SCAN+rVV10": 2.15, "HSE06-D3(BJ)": 2.13, "rev-vdW-DF2": 1.88, "RPBE": 1.74}], "agreement": {"margin": 0.03, "all methods but CCSD(T) on a cluster and RPBE and ωB97M-V on a cluster": {"on_each_member's_sign": {"agree": 15, "disagree": 0}, "on_each_pair's_order": {"agree": 67, "disagree": 1, "too_close_to_tell": 37}}, "all methods": {"on_each_member's_sign": {"agree": 15, "disagree": 0}, "on_each_pair's_order": {"agree": 59, "disagree": 1, "too_close_to_tell": 45}}, "HSE06-D3(BJ) against r²SCAN+rVV10": {"on_each_member's_sign": {"agree": 15, "disagree": 0}, "on_each_pair's_order": {"agree": 71, "disagree": 0, "too_close_to_tell": 34}, "mean_difference": -0.04, "mean_absolute_difference_as_percent_of_the_mean_size": 2.2, "mean_absolute_difference_in_changes_between_members_as_percent_of_their_mean_size": 11.1}, "rev-vdW-DF2 against r²SCAN+rVV10": {"on_each_member's_sign": {"agree": 15, "disagree": 0}, "on_each_pair's_order": {"agree": 69, "disagree": 0, "too_close_to_tell": 36}, "mean_difference": -0.223, "mean_absolute_difference_as_percent_of_the_mean_size": 11.3, "mean_absolute_difference_in_changes_between_members_as_percent_of_their_mean_size": 15.7}, "RPBE against r²SCAN+rVV10": {"on_each_member's_sign": {"agree": 15, "disagree": 0}, "on_each_pair's_order": {"agree": 62, "disagree": 0, "too_close_to_tell": 43}, "mean_difference": -0.355, "mean_absolute_difference_as_percent_of_the_mean_size": 18.0, "mean_absolute_difference_in_changes_between_members_as_percent_of_their_mean_size": 15.0}, "CCSD(T) on a cluster against r²SCAN+rVV10": {"on_each_member's_sign": {"agree": 5, "disagree": 0}, "on_each_pair's_order": {"agree": 4, "disagree": 0, "too_close_to_tell": 6}, "mean_difference": -0.01, "mean_absolute_difference_as_percent_of_the_mean_size": 1.7, "mean_absolute_difference_in_changes_between_members_as_percent_of_their_mean_size": 144.4}, "ωB97M-V on a cluster against r²SCAN+rVV10": {"on_each_member's_sign": {"agree": 4, "disagree": 0}, "on_each_pair's_order": {"agree": 2, "disagree": 0, "too_close_to_tell": 4}, "mean_difference": 0.09, "mean_absolute_difference_as_percent_of_the_mean_size": 4.0, "mean_absolute_difference_in_changes_between_members_as_percent_of_their_mean_size": 32.0}}}]}